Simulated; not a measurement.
{"formula": "Y3Pd2Ag2", "space_group": "Cmmm", "property": "orbital make-up of the electronic states", "method": {"name": "r²SCAN, with Löwdin's projections of the states", "program": "our DFT code", "known_error": "In our tests on 61 crystals, our DFT code and VASP agreed within 0.05 eV on a centre and 1 point on a share nine times in ten, but another choice of orbitals often changes a share by 10 to 60% of itself, and typically moves a centre by 0.1 eV, or by 0.3 for an early metal's d and 0.7 for a metal's p."}, "notes": ["Our DFT code projects the states on free atoms' orbitals, made orthogonal by Löwdin's method, and our own script averages over energy, so counts and shares are approximate.", "A shell's centre is the mean energy of the middle 80% of its filled states, over all its element's atoms, and its marks are the means around their 10% and 90% points. Its count includes its share of the bonds, so a formally empty shell has one too.", "Energies are from the Fermi level, and states are counted down to −12 eV, or −17 for Y 4d. A shell may have gaps between its marks, so its centre is a mean and needn't be a level. Weight in a distant band can pull a mark far out, and the centre too.", "Densities of states are of both spins, and are converged to about 5%, except beside narrow peaks and in dips. Those at the Fermi level are averaged over about 0.1 eV, so beside a steep edge they take in its tail.", "The rest of the states lies in shells that aren't named, such as most elements' outer s, or in no orbital, as between the atoms. Most metals' empty p shells aren't projected on, so their neighbours' counts and shares take in part of that weight.", "The d shell of Y is wide enough to take in part of the neighbours' states, so its weight in the filled states and at the Fermi level can be too high."], "values": {"filled_shells": {"Y 4d": {"electrons_per_atom": 2.0, "centre_eV": -2.18, "lower_mark_eV": -4.9, "upper_mark_eV": -0.2}, "Pd 4d": {"electrons_per_atom": 9.3, "centre_eV": -3.41, "lower_mark_eV": -4.5, "upper_mark_eV": -2.2}, "Ag 4d": {"electrons_per_atom": 9.7, "centre_eV": -5.1, "lower_mark_eV": -5.5, "upper_mark_eV": -4.4}}, "states_at_the_fermi_level_per_eV_per_atom": 0.61, "mean_states_per_eV_per_atom_in_ranges_from_the_fermi_level": {"−1.5 to 0 eV": 0.47, "−0.3 to 0 eV": 0.6, "0 to 0.3 eV": 0.64, "0 to 1.5 eV": 0.74}, "shares_at_the_fermi_level_percent": {"Y 4d": 61, "Pd 4d": 6, "Ag 4d": 3, "the rest": 30}, "states_at_the_fermi_level_per_eV_per_atom_of_its_element": {"Y 4d": 0.88, "Pd 4d": 0.12, "Ag 4d": 0.054}}, "structure": {"cell": {"a": 3.969, "b": 21.418, "c": 3.669}, "sites": [["Y", "2a", 0, 0, 0], ["Y", "4i", 0, 0.1667, 0], ["Pd", "4j", 0, 0.2928, 0.5], ["Ag", "4j", 0, 0.4256, 0.5]], "relaxed_in": "r²SCAN", "starting_structure": "a calculated one from the Alexandria database"}, "ground_state": {"method": "r²SCAN", "program": "our DFT code", "energy_above_hull_meV_per_atom": 88, "magnetic_order": "none"}, "notes_on_the_results": {"notes": ["Within 1.5 eV of the Fermi level the density of states, per eV and atom and averaged over about 0.1 eV, is highest (0.99) at +0.80 eV. Within 1.5 eV of the Fermi level it is lowest (0.26) at −1.40 eV."]}, "run_times": {"this_property": ["Our DFT code, r²SCAN single point with density of states (7 atoms, 810 k-points, 5,202-point k-mesh for the density of states): 72 s on 16 vCPUs (Intel Xeon)."]}}